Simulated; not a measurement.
{"formula": "RhPdPtSn", "space_group": "F-43m", "property": "Bader charges", "method": {"name": "r²SCAN, with Bader's analysis of the density", "program": "our DFT code", "known_error": "In our tests on over 100 crystals, our DFT code's and VASP's mean charges of an element differed by 0.01 e in the median, and by about 0.3 e at most, in perchlorates, where our DFT code's match a calculation with all the electrons."}, "notes": ["A Bader charge is not an oxidation state: in a salt it's usually smaller, and in an alloy it also counts how the atoms share the space.", "Our own script averages the atoms' charges, and gives any maximum of the density on a bond between two like atoms of a non-metal or metalloid to those atoms.", "Electrons between the atoms, as in an electride, count as an atom's unless the density has a maximum there.", "The values leave out spin–orbit coupling."], "values": {"mean_charges_e": {"Rh": -0.26, "Pd": -0.1, "Pt": -0.61, "Sn": 0.98}, "mean_basin_volumes_Å3": {"Rh": 16.0, "Pd": 14.9, "Pt": 18.2, "Sn": 14.5}}, "structure": {"cell": {"a": 6.335}, "sites": [["Rh", "4a", 0, 0, 0], ["Pd", "4c", 0.25, 0.25, 0.25], ["Pt", "4b", 0.5, 0.5, 0.5], ["Sn", "4d", 0.75, 0.75, 0.75]], "relaxed_in": "r²SCAN", "starting_structure": "a calculated one from the Alexandria database"}, "ground_state": {"method": "r²SCAN", "program": "our DFT code", "energy_above_hull_meV_per_atom": 91, "magnetic_order": "none"}, "run_times": {"this_property": ["Our DFT code, r²SCAN single point with Bader charges (4 atoms, 15×15×15 k-mesh): 24 s on 4 vCPUs (Intel Xeon)."]}}